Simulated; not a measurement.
{"formula": "Ca3As2", "space_group": "P-3m1", "property": "band gap under pressure", "method": {"name": "r²SCAN+rVV10, from cells of slightly less and more volume with the shape and atoms relaxed, at 0 K", "program": "dft", "known_error": "In our tests of r²SCAN on nine mostly stiff crystals without moments, the gap's dE/d ln V was on average 1.0 eV from the measured one and its dE/dP 7 meV per GPa, though a soft crystal's error per GPa can be many times that."}, "notes": ["The remaining notes are on the crystal's structure and ground state.", "The gap in r²SCAN+rVV10 is typically 20 to 30% too narrow, by our tests."], "caution": "Some of these results are doubtful; see the notes after them.", "structure": {"cell": {"a": 4.787, "c": 7.043}, "sites": [["Ca", "1a", 0, 0, 0], ["Ca", "2d", "1/3", "2/3", 0.3379], ["As", "2d", "1/3", "2/3", 0.7732]], "relaxed_in": "r²SCAN+rVV10", "starting_structure": "a calculated one from the Alexandria database"}, "values": {"gap_slope_with_pressure_meV_per_GPa": -177, "gap_slope_with_log_volume_eV": 6.12, "least_direct_gap_slope_with_log_volume_eV": null, "hydrostatic_bulk_modulus_GPa": 34.6}, "ground_state": {"method": "r²SCAN+rVV10", "program": "dft", "energy_above_hull_meV_per_atom": 22, "band_gap_eV": 1.47, "magnetic_order": "none"}, "notes_on_the_results": {"notes": ["With 2% less and more volume (steps of 0.02 in ln V), and the shape and atoms relaxed, the pressure changes by +0.67 and −0.71 GPa, which is a bulk modulus of 34.6 GPa. Each 1% of volume changes a by 0.00% and c by 1.00%.", "The r²SCAN+rVV10 gap changes by −127 meV when squeezed and by +118 meV when stretched, so dE/d ln V is 6.12 eV and dE/dP is −177.1 meV per GPa.", "The least direct gap changes by −35 meV when squeezed and by +25 meV when stretched. Those make no single slope. The squeezed side alone gives a dE/d ln V of 1.75 eV and the stretched side 1.26, and neither counts as a result.", "The remaining notes are on the crystal's structure and ground state.", "The crystal lies 22 meV per atom above another structure of this formula, one from our own calculations in space group Pnma."]}, "run_times": {"this_property": ["r²SCAN+rVV10 relaxation in a fixed cell, 7 runs (5 atoms, 288 k-points): from 7 s (1 step) to 15 s (4 steps) on 4 vCPUs (AMD EPYC), summing to 74 s.", "r²SCAN+rVV10 single point with band energies, 3 runs (5 atoms, 100 k-points, bands at 25 k-points): 6 s each on 4 vCPUs (AMD EPYC), summing to 18 s.", "Together these used 6.1 vCPU-minutes."]}}